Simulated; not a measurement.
{"formula": "TiV2O6", "space_group": "C2/m", "property": "infrared spectrum", "method": {"name": "r²SCAN+U (U = 1.4 eV on Ti and 1 eV on V), from the harmonic vibrations at Γ and the Born charges, with those charges from Berry phases, and with the electronic permittivity in HSE06", "program": "dft", "known_error": "In our tests of r²SCAN on 200 measured infrared and Raman lines of 41 crystals, half of the frequencies were within 1.6% and nine in ten within 7%, soft ones worst, but no intensity was compared with a measurement; none of those tests was on a magnet."}, "notes": ["In our tests HSE06's electronic permittivity was 5% below the measured one in MnO, and 7 to 25% below PBEsol+U's in four oxides.", "By symmetry, the optical modes are 8Ag + 4Bg, seen in Raman spectra alone; and 4Au + 8Bu, seen in infrared spectra alone.", "Only a few kinds of bond are examined in naming a mode's motion, so it may also stretch others.", "The lines are at their harmonic, transverse frequencies, and a negative one is imaginary. Stability away from Γ wasn't calculated. Intensities are areas, averaged over directions and for a mole of the formula as it's written. A relative one has the largest as 100, and is null where symmetry forbids the line. Brackets give the direction of the field that is absorbed. Only the main shares of the kinetic energy are given.", "The remaining notes are on the crystal's structure and ground state.", "r²SCAN+U can choose the wrong magnetic order, or give one to a crystal that really has none.", "A U can give moments to a compound with one d electron that really has none, as it does the metal SrVO₃, and VO₂, whose ions really pair."], "caution": "Some of these results are doubtful; see the notes after them.", "values": {"infrared_active_lines": 12, "strongest_line_cm-1": null, "as_calculated_for_the_unstable_structure": {"strongest_line_cm-1": 828, "its_intensity_km_per_mol": 4111, "total_intensity_km_per_mol": 16166, "highest_polar_longitudinal_frequency_cm-1": 1076, "lines": [{"frequency_cm-1": -151, "symmetry": "Au (∥ b)", "relative_intensity": 48, "raman_active": false, "kinetic_energy": "Ti 78%, O 17%"}, {"frequency_cm-1": 101, "symmetry": "Ag", "relative_intensity": null, "raman_active": true, "kinetic_energy": "O 89%"}, {"frequency_cm-1": 171, "symmetry": "Au (∥ b)", "relative_intensity": 5, "raman_active": false, "kinetic_energy": "O 77%, V 22%"}, {"frequency_cm-1": 194, "symmetry": "Bg", "relative_intensity": null, "raman_active": true, "kinetic_energy": "O 91%"}, {"frequency_cm-1": 236, "symmetry": "Bu (⊥ b)", "relative_intensity": 8, "raman_active": false, "kinetic_energy": "O 91%"}, {"frequency_cm-1": 266, "symmetry": "Bg", "relative_intensity": null, "raman_active": true, "kinetic_energy": "V 71%, O 29%"}, {"frequency_cm-1": 274, "symmetry": "Au (∥ b)", "relative_intensity": 12, "raman_active": false, "kinetic_energy": "O 93%"}, {"frequency_cm-1": 277, "symmetry": "Ag", "relative_intensity": null, "raman_active": true, "kinetic_energy": "O 52%, V 48%"}, {"frequency_cm-1": 287, "symmetry": "Bu (⊥ b)", "relative_intensity": 40, "raman_active": false, "kinetic_energy": "Ti 57%, O 40%"}, {"frequency_cm-1": 312, "symmetry": "Bu (⊥ b)", "relative_intensity": 12, "raman_active": false, "kinetic_energy": "Ti 48%, O 38%"}, {"frequency_cm-1": 315, "symmetry": "Ag", "relative_intensity": null, "raman_active": true, "kinetic_energy": "V 76%, O 24%"}, {"frequency_cm-1": 334, "symmetry": "Bu (⊥ b)", "relative_intensity": 50, "raman_active": false, "kinetic_energy": "O 66%, Ti 28%"}, {"frequency_cm-1": 371, "symmetry": "Ag", "relative_intensity": null, "raman_active": true, "kinetic_energy": "O 91%"}, {"frequency_cm-1": 390, "symmetry": "Bg", "relative_intensity": null, "raman_active": true, "kinetic_energy": "O 93%"}, {"frequency_cm-1": 417, "symmetry": "Bu (⊥ b)", "relative_intensity": 56, "raman_active": false, "kinetic_energy": "O 62%, V 32%", "motion": "stretches V–O"}, {"frequency_cm-1": 477, "symmetry": "Bu (⊥ b)", "relative_intensity": 1, "raman_active": false, "kinetic_energy": "O 75%, V 16%"}, {"frequency_cm-1": 493, "symmetry": "Ag", "relative_intensity": null, "raman_active": true, "kinetic_energy": "O 90%"}, {"frequency_cm-1": 525, "symmetry": "Ag", "relative_intensity": null, "raman_active": true, "kinetic_energy": "O 81%, V 19%"}, {"frequency_cm-1": 615, "symmetry": "Au (∥ b)", "relative_intensity": 59, "raman_active": false, "kinetic_energy": "O 73%, V 27%", "motion": "stretches V–O"}, {"frequency_cm-1": 633, "symmetry": "Bu (⊥ b)", "relative_intensity": 2, "raman_active": false, "kinetic_energy": "O 75%, V 17%"}, {"frequency_cm-1": 663, "symmetry": "Ag", "relative_intensity": null, "raman_active": true, "kinetic_energy": "O 90%", "motion": "stretches V–O"}, {"frequency_cm-1": 683, "symmetry": "Bg", "relative_intensity": null, "raman_active": true, "kinetic_energy": "O 87%", "motion": "stretches V–O"}, {"frequency_cm-1": 828, "symmetry": "Bu (⊥ b)", "relative_intensity": 100, "raman_active": false, "kinetic_energy": "O 76%, V 23%", "motion": "stretches V–O"}, {"frequency_cm-1": 964, "symmetry": "Ag", "relative_intensity": null, "raman_active": true, "kinetic_energy": "O 82%, V 18%", "motion": "stretches V–O"}]}}, "structure": {"cell": {"a": 10.1, "b": 3.178, "c": 7.053, "beta": 93.46}, "sites": [["Ti", "2a", 0, 0, 0], ["V", "4i", 0.2683, 0, 0.682], ["O", "4i", 0.1384, 0, 0.819], ["O", "4i", 0.1728, 0, 0.4217], ["O", "4i", 0.4142, 0, 0.8699]], "relaxed_in": "r²SCAN+U (U = 1.4 eV on Ti and 1 eV on V)", "starting_structure": "a calculated one from the Alexandria database"}, "ground_state": {"method": "r²SCAN+U", "program": "dft", "energy_above_hull_meV_per_atom": 91, "magnetic_order": "antiferromagnetic", "kind_of_order_is_decided_in_this_method": false}, "notes_on_the_results": {"notes": ["No line or strength counts as a value, since the structure is unstable.", "The Born charges, as means over directions and each element's atoms, are 6.89 for Ti, 4.38 for V and −2.61 for O. A line's dipole needn't follow from the mean Born charges, since their principal values run from 5.01 to 8.04 for Ti and from −6.12 to −0.69 for O.", "An imaginary frequency means that in r²SCAN+U the crystal would distort along that vibration. Moving the atoms along the vibration at 151i cm⁻¹ would lower the space group to C2.", "The remaining notes are on the crystal's structure and ground state.", "The magnetic order is undecided, since the lowest states are too close to rank with confidence.", "The gap depends on the order: in r²SCAN+U and on the same k-points, another state, with a net moment of 2.0 μB per formula unit, has a gap that is 0.22 eV narrower."]}, "run_times": {"this_property": ["r²SCAN+U finite-difference Γ-point phonons with their ground state (18 atoms, 120 k-points, spin-polarised): 19 min on 16 vCPUs (Intel Xeon).", "r²SCAN+U single point with Berry-phase polarisation, 19 runs (18 atoms, 432 k-points, spin-polarised): 53 s to 3.1 min each on 16 vCPUs (Intel Xeon), summing to 37 min.", "HSE06 single point (18 atoms, 40 k-points, spin-polarised): 6.5 min on 16 vCPUs (Intel Xeon).", "HSE06 DFPT permittivity and Born charges with their ground state (18 atoms, 40 k-points, further k-points of its own for the field's response, spin-polarised): 11 min on 32 vCPUs (Intel Xeon).", "Together these used 22 vCPU-hours."]}}